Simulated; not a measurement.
{"material": "amorphous Sb₃₀Se₇₀", "family": "infrared chalcogenide glasses", "design": {"base": "Se", "second": "Sb", "second_percent": 30, "third": null, "third_percent": 0, "fourth": null, "fourth_percent": 0}, "nominal_atomic_percent": {"Sb": 30.0, "Se": 70.0}, "method": "One cell of this glass. A learned potential (a NEP) made a melt of about 100 atoms at 1400 K. The DFT code then cooled it on r²SCAN+rVV10's own forces, from 1200 to 300 K at 14 K/ps under 0.3 GPa, at Γ, with large-core PAW datasets, a cutoff of 300 eV, a smearing of 0.15 eV, steps of 10 fs and a loose convergence of the electrons. It then relaxed the atoms and the volume at 0 K, with its usual datasets. One cell's values scatter about the glass's. The load was chosen to bring six trial glasses near their measured densities when a learned potential cooled them. So fast a quench leaves more disorder than a real glass has, and the composition may really crystallise or unmix. The DFT code calculated the cells in r²SCAN+rVV10 at Γ, without spin. A cell counts as relaxed if no force is over 0.15 eV/Å. A learned potential proposes how the ions follow a strain or a field, and directions in which it slides are pinned. That can leave one cell's modulus a fifth too high. The moduli are Voigt's averages, an upper bound. Neighbours are counted within 0.4 Å of the sum of their covalent radii but not across four-membered rings, and their means are over the atoms. The mean bond length averages each kind of bond's median. The formation energy is from the elements' crystals, in the same build and at the same cutoff but on their own k-meshes, with no correction. The electrons' responses are plain r²SCAN's. ε∞ and the Born charges are by perturbation theory, on a shifted 2×2×2 mesh. The spectrum is the DFT code's, of independent electrons on a 2×2×2 mesh, with the empty bands raised by HSE06's shift. Tauc's line is fitted where α is 100,000 to 400,000 per cm. The index is at 1550 nm, from that spectrum alone. The index leaves out the defects' absorption, below the Tauc gap or under 0.25 eV in r²SCAN. From that cut up to the foot of the range of Tauc's fit, or to 0.2 eV above the cut if that is higher, ε₂ is capped by a curve of Tauc's form, (1 − cut/E)², which is scaled to meet the spectrum there, so that ε₂ falls to zero with no step. That shape is a choice. The cut, and the share of ε₂ that the cap keeps, are the whole glass's. A nearly gapless cell's index can be a fifth from the others'.", "check_against_measurements": "None of these values has been checked against measurements.", "atoms_in_the_cell": {"Sb": 30, "Se": 70}, "density_g_per_cm3": 4.901, "mean_coordination": 2.34, "mean_bond_length_angstrom": 2.57, "formation_energy_ev_per_atom": -0.106, "static_dielectric_constant": 16.978, "refractive_index": 3.025, "tauc_gap_ev": 1.448, "electronic_dielectric_constant": 9.206, "hse06_gap_between_levels_at_gamma_ev": 1.657, "failures": ["It gave no elastic constants. They came out unstable, which this method's noise can cause."], "structure_relaxed_by_dft": {"cubic_cell_side_angstrom": 14.598, "positions_angstrom": {"Sb": [[9.147, 7.087, 2.473], [9.927, 12.501, 4.62], [11.482, 3.902, 9.509], [5.082, 11.222, 1.745], [8.138, 0.544, 0.784], [6.476, 2.471, 4.943], [1.213, 12.449, 12.534], [0.101, 7.561, 12.591], [0.057, 11.095, 5.491], [1.385, 3.502, 14.228], [4.872, 5.728, 6.517], [11.162, 7.442, 9.736], [1.686, 12.513, 1.767], [4.865, 10.506, 10.138], [5.754, 4.423, 13.815], [7.267, 8.672, 14.174], [0.134, 7.745, 8.731], [10.564, 5.427, 13.282], [7.704, 6.354, 10.584], [2.357, 1.45, 3.122], [4.003, 6.338, 10.141], [10.815, 12.408, 1.006], [8.185, 8.004, 7.06], [10.446, 4.423, 5.203], [11.943, 9.272, 4.204], [0.965, 7.208, 1.468], [7.136, 13.236, 8.2], [5.157, 1.105, 11.764], [8.96, 14.417, 11.825], [2.88, 13.764, 8.992]], "Se": [[13.267, 3.875, 11.495], [5.813, 0.253, 3.671], [1.122, 1.123, 0.867], [5.202, 13.149, 5.157], [11.839, 1.192, 4.626], [4.151, 11.687, 7.95], [13.207, 7.091, 4.96], [2.782, 10.26, 2.551], [13.134, 3.889, 7.486], [5.4, 8.223, 8.872], [12.139, 13.002, 11.991], [11.376, 1.307, 9.887], [10.278, 7.816, 12.211], [0.261, 5.508, 10.86], [0.554, 0.315, 11.944], [3.699, 2.183, 9.859], [7.156, 11.913, 5.798], [9.81, 13.193, 8.21], [10.913, 3.255, 1.778], [13.751, 12.95, 8.901], [10.365, 9.828, 1.039], [1.734, 7.764, 5.282], [3.927, 13.354, 0.762], [7.183, 3.342, 2.579], [1.588, 9.459, 6.997], [1.547, 2.624, 6.406], [7.292, 1.064, 10.257], [1.862, 13.631, 4.1], [5.909, 2.001, 0.953], [5.99, 4.615, 9.763], [1.817, 8.459, 10.548], [8.162, 5.498, 4.307], [2.315, 7.663, 13.893], [9.62, 9.273, 8.789], [6.735, 8.094, 2.049], [2.714, 4.331, 1.763], [0.749, 11.587, 10.046], [13.006, 9.226, 9.99], [12.224, 12.524, 3.14], [7.284, 13.434, 13.614], [13.449, 11.637, 13.399], [12.177, 8.668, 0.072], [9.578, 0.533, 4.619], [5.234, 10.255, 13.95], [8.993, 5.688, 7.835], [0.423, 2.723, 4.297], [5.899, 6.988, 12.638], [8.901, 4.265, 11.64], [14.441, 1.911, 7.84], [13.93, 5.75, 0.106], [11.887, 5.017, 3.07], [4.217, 3.757, 4.925], [7.321, 11.404, 10.03], [10.316, 0.833, 7.747], [4.082, 13.355, 11.327], [3.471, 3.807, 12.656], [0.255, 13.317, 6.854], [11.472, 6.446, 6.53], [8.577, 5.562, 0.356], [9.397, 8.977, 4.851], [4.566, 5.659, 1.211], [2.768, 5.508, 7.986], [4.003, 7.616, 4.838], [14.045, 9.408, 1.394], [4.475, 0.97, 7.982], [12.373, 10.506, 6.473], [12.278, 1.42, 2.328], [12.973, 0.425, 12.843], [8.58, 12.167, 2.378], [9.69, 1.627, 13.561]]}}, "youngs_modulus_gpa": null, "run_times": ["melt and quench on a learned NEP in LAMMPS, and an anneal on PET-MAD-S 1.6, of which only 4 hot melts are used here, 6 runs (100 atoms): 707 to 848 s each on 4 vCPUs (AMD EPYC, Intel Xeon).", "r²SCAN+rVV10 dynamics in the DFT code, for one of a quench's four stages, 16 runs (100 atoms): 2,454 to 7,213 s each on 16 vCPUs (AMD EPYC, Intel Xeon).", "r²SCAN+rVV10 relaxation, 4 runs (100 atoms): 221 to 397 s each on 8 vCPUs (AMD EPYC, Intel Xeon).", "r²SCAN+rVV10 elastic constants in the DFT code, with the ions' moves proposed by the learned potential PET-MAD-S 1.6, 3 runs (100 atoms): 331 to 672 s each on 16 vCPUs (AMD EPYC, Intel Xeon).", "r²SCAN optical spectrum and HSE06 levels in the DFT code, 4 runs (100 atoms): 197 to 594 s each on 16 vCPUs (Intel Xeon).", "elastic constants in the DFT code, with no result: 286 s on 16 vCPUs (AMD EPYC).", "r²SCAN response to a field in the DFT code, 4 runs (100 atoms): 427 to 2,015 s each on 16 vCPUs (AMD EPYC, Intel Xeon).", "r²SCAN+rVV10 force constants in the DFT code, along moves proposed by the learned potential PET-MAD-S 1.6, 4 runs (100 atoms): 159 to 398 s each on 16 vCPUs (AMD EPYC, Intel Xeon)."]}